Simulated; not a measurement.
{"formula": "YbPt2", "space_group": "Fd-3m", "property": "optical response and colour of a metal", "method": {"name": "r²SCAN", "program": "dft", "known_error": "In our tests on 21 metals, its reflectance near 633 nm missed the measured one by 4 percentage points in the median, but by 19 to 28 in copper, TiN and AuAl₂, and in an earlier test by 38 in VN."}, "notes": ["The spectrum is that of independent particles, without local fields or spin–orbit coupling. The free electrons' damping isn't calculated, but taken as 0.1 eV. The transitions between bands are smeared by 0.1 eV, and their lifetimes, which would smooth peaks and dips, are left out.", "A reflectance is a flat surface's at normal incidence, and the colour is that of its mirror reflection in daylight. They and ε are means over polarisations. The film is free-standing and has that mean ε, and the sunlight is AM1.5G. The sphere is far smaller than the wavelength, and a value for a range is a mean over photon energy. The dip is the lowest clear local minimum from 390 to 750 nm, and its place is only rough.", "Correlation, which makes the electrons of a narrow f band heavier, is left out, so the real plasma energies are probably lower. r²SCAN misplaces the f levels of Yb, so the transitions from or to them are unreliable.", "The lowest plasmon is taken as the first energy at which ε₁ rises through zero with an ε₂ under 2, or under 5 if that zero is sharp. The strongest peak of energy loss can lie far higher. Over 8 eV ε₁ often grazes zero, so the plasmon can be many eV wide, and another zero could have counted. Its energy hasn't been tested against measurement.", "The remaining notes are on the crystal's structure and ground state.", "r²SCAN binds trivalent Yb too weakly, by about 0.6 eV for each Yb atom beyond its usual error, and divalent YbCl₂ by 0.4, in our tests against measurement. It also puts Yb's filled 4f levels too high, which narrows the gap of a compound of divalent Yb or closes it."], "caution": "The crystal's structure or ground state is in some doubt; see the notes after the results.", "structure": {"origin_choice": 2, "cell": {"a": 7.617}, "sites": [["Yb", "8a", 0.125, 0.125, 0.125], ["Pt", "16d", 0.5, 0.5, 0.5]], "relaxed_in": "r²SCAN", "starting_structure": "a measured one from the Crystallography Open Database"}, "values": {"unscreened_plasma_energy_of_free_electrons_eV": 4.32, "lowest_plasmon_eV": 13.66, "interband_onset_eV": null, "reflectance_percent": {"450 nm": 49, "550 nm": 53, "633 nm": 54, "650 nm": 55}, "permittivity_at_633_nm": {"ε1": -2.9, "ε2": 16}, "dip_in_reflectance": {"wavelength_nm": 480, "reflectance_percent": 47}, "interband_ε2": {"0.5 eV": 97, "0.75 eV": 57, "1 eV": 35, "1.25 eV": 20, "1.5 eV": 24, "2 eV": 16, "3 eV": 17, "5 eV": 6.3}, "plasmonic_quality_−ε1/ε2_at_633_nm": 0.18, "colour_CIELAB": {"L*": 77, "a*": 1, "b*": 3, "C*": 3}, "sunlight_absorbed_by_an_opaque_piece_percent": 37, "daylight_through_a_10_nm_film_percent": 28, "absorption_of_a_small_sphere_in_water_um2_per_um3": {"400 to 700 nm": 16, "700 to 1350 nm": 5.4}, "mean_interband_ε2_from_800_to_2500_nm": 43}, "ground_state": {"method": "r²SCAN", "program": "dft", "energy_above_hull_meV_per_atom": 0, "magnetic_order": "none"}, "notes_on_the_results": {"notes": ["The mean ε₁ first rises through zero at 2.54 eV, but with an ε₂ of 14 that is too damped to count as a plasmon. The lowest zero that is sharp, or has little loss, is the plasmon at 13.66 eV.", "Up to 8 eV, the mean ε₂ of the transitions between bands has a local peak of 5.0 at 6.4 eV. It is already over 1 at 0.3 eV, the lowest energy that is looked at, so no onset is given. A clear window, in which it stays under 1 just above the plasmon, is looked for only where the plasmon lies under 5 eV.", "The absorption of a small sphere of it in water has no strong, clear peak between 0.5 and 5 eV, but rises to 82 μm² per μm³ by 5 eV. The sphere's plasmon needs ε₁ near −3.5 and a small ε₂.", "The remaining notes are on the crystal's structure and ground state.", "Learned potentials relaxed some other structures of this formula and put them higher, and DFT didn't calculate them, so one may still be lower.", "Spin–orbit coupling takes the ground state's density of states at the Fermi level from 1.18 to 1.97 per eV per atom. So large a change may come from a sharp peak, and is then unreliable."]}, "run_times": {"this_property": ["r²SCAN single point with independent-particle optics (6 atoms, 8×8×8 k-mesh, 63 empty bands): 3.5 min on 4 vCPUs (AMD EPYC)."]}}